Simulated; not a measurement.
{"formula": "La5Sn2Si", "space_group": "Pbam", "property": "plasma frequency and Fermi velocity", "method": {"name": "r²SCAN", "program": "The DFT code and BoltzTraP2 26.3.1", "known_error": "In our tests on 28 metals, its plasma frequencies missed the measured ones by 13% in the median and were mostly too high, most of all in the magnets Fe and FeSn, at 1.7 and 2.6 times the measured."}, "notes": ["BoltzTraP2 interpolated the bands from 1232 irreducible k-points. The sums over the Fermi surface are at 300 K, without spin–orbit coupling. The plasma frequency is Drude's, unscreened. All electrons are taken to have one mean free path λ, which isn't calculated. Correlations that make electrons heavier are left out.", "These are the figures of the magnetic order that is given, and can change much with that order.", "The remaining notes are on the crystal's structure and ground state.", "r²SCAN can give a metal moments that are too large, or that the real one lacks, and can choose the wrong order."], "caution": "The crystal's structure or ground state is in some doubt; see the notes after the results.", "values": {"plasma_frequency_eV": 1.46, "rms_fermi_velocity_1e5_m_per_s": 2.26, "resistivity_times_mean_free_path_1e-16_ohm_m2": 57.2, "lowest_plasma_frequency_eV": 1.0, "highest_plasma_frequency_eV": 1.71, "resistivity_times_mean_free_path_along_best_axis_1e-16_ohm_m2": 43.2, "resistivity_times_mean_free_path_along_worst_axis_1e-16_ohm_m2": 106, "spin_polarisation_of_current_percent": 21}, "structure": {"cell": {"a": 8.493, "b": 13.092, "c": 4.798}, "sites": [["La", "2a", 0, 0, 0], ["La", "4g", 0.146, 0.2928, 0], ["La", "4h", 0.1963, 0.5681, 0.5], ["Sn", "4h", 0.0764, 0.829, 0.5], ["Si", "2c", 0, 0.5, 0]], "relaxed_in": "r²SCAN", "starting_structure": "a calculated one from the Alexandria database"}, "ground_state": {"method": "r²SCAN", "program": "dft", "energy_above_hull_meV_per_atom": 19, "magnetic_order": "ferromagnetic", "kind_of_order_is_decided_in_this_method": false}, "notes_on_the_results": {"notes": ["The plasma frequency is 1.71 eV along a, 1.57 along c and 1.00 along b, with a root mean square of 1.46.", "The resistivity times λ is 43.2 × 10⁻¹⁶ Ω m² along a, 50.4 along c and 106 along b, with a harmonic mean of 57.2.", "The mean plasma frequency is 1.13 eV for the majority spin and 0.92 eV for the minority spin, which add in squares. In these sums the two spins have 0.37 and 0.16 states per eV and atom, with root-mean-square velocities of 2.10 and 2.59 × 10⁵ m/s. With one relaxation time, the current's spin polarisation is 21%, in favour of the majority spin.", "The remaining notes are on the crystal's structure and ground state.", "The crystal lies 19 meV per atom above another structure of this formula, one built by analogy with a form of La₅TcSn₂, in space group Pnma.", "The magnetic order is undecided, since the lowest states are too close to rank with confidence."]}, "run_times": {"this_property": ["r²SCAN single point with band energies, 10 runs (16 atoms, 192 k-points, spin-polarised): from 64 s (bands at 36 k-points) to 3.5 min (bands at 616 k-points) on 16 vCPUs (AMD EPYC), summing to 24 min.", "BoltzTraP2, band interpolation and Boltzmann transport, 5 runs (16 atoms, 22 bands): from 2 s (84 irreducible k-points) to 11 s (1,232 irreducible k-points) on 4 vCPUs (AMD EPYC), summing to 24 s.", "Together these used 6.4 vCPU-hours."]}}